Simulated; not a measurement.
{"formula": "ZnSnAs2", "space_group": "I-42d", "property": "surface energy and band edges", "of": {"face": "(1 0 1)", "termination": "half a plane of As, with Zn at 0.65 Å beneath it as cut"}, "method": {"name": "r²SCAN+rVV10 on a slab, with HSE06 for the band edges that are marked so", "program": "dft", "known_error": "In our tests on ten faces, ionisation energies were on average 0.4 eV off in HSE06 and 0.8 in r²SCAN, and up to 1.1 and 1.7 too low (MgO), and seven faces' affinities 0.3 and 0.4 eV off on average, and up to 0.9 and 1.2; the surface energy is untested."}, "notes": ["The cut leaves half of one plane on each side, and a face that ends in a whole plane can have very different values.", "The cut breaks 7.8 Zn–As (2.45 Å) and 2.6 Sn–As (2.61 Å) bonds per nm², for the two new faces together.", "The slab is bare and stoichiometric. A learned potential (PET-OMat) chose its cut and starting positions, from which r²SCAN+rVV10 relaxed it, with its middle held. A reconstruction may have been missed.", "The remaining notes are on the crystal's structure and ground state.", "The ground state's two gaps alone don't show whether spin–orbit coupling has inverted the bands."], "caution": "Some of these results are doubtful; see the notes after them.", "values": {"surface_energy_J_per_m2": 0.85, "ionisation_energy_eV": 4.75, "electron_affinity_eV": 4.38, "ionisation_energy_hse06_eV": 4.88, "electron_affinity_hse06_eV": 4.12, "gap_at_face_eV": 0.37, "tensile_surface_stress_averaged_over_directions_N_per_m": 1.2, "outer_atoms_move_out_from_slab_middle_A": {"As": -0.17}}, "structure": {"cell": {"a": 5.84, "c": 11.715}, "sites": [["Zn", "4a", 0, 0, 0], ["Sn", "4b", 0, 0, 0.5], ["As", "8d", 0.2262, 0.25, 0.125]], "relaxed_in": "r²SCAN+rVV10", "starting_structure": "a measured one from the Crystallography Open Database", "slab": {"atoms": 64, "thickness_A": 20.9, "surface_cell": {"a": 5.84, "b": 13.09, "gamma": 90.0}}}, "ground_state": {"method": "r²SCAN+rVV10", "program": "dft", "energy_above_hull_meV_per_atom": 0, "magnetic_order": "none"}, "notes_on_the_results": {"notes": ["Relaxing forms new As–As bonds of 2.50 Å.", "It moves Zn atoms by up to 2.4 Å, so the values are of a face that has rearranged, and may no longer end as it was cut.", "The values leave out spin–orbit coupling, which takes the crystal's gap from 0.37 to 0.27 eV, and can move both band edges. If it inverts the bands, the real face may have states that cross the gap.", "Another cut of this face gives 0.95 J/m², as the mean of its two sides.", "Another cut of this face gives 0.93 J/m², as the mean of its two sides.", "The remaining notes are on the crystal's structure and ground state.", "In r²SCAN+rVV10, a gap as narrow as this crystal's is often half the real one, or less."]}, "run_times": {"this_property": ["The learned potential PET-OMat, first guess at the structure, which DFT may not use (8 atoms): 7 s on 4 vCPUs (Intel Xeon).", "The learned potential PET-OMat, screening and relaxations of candidate slabs, 4 runs (at most 128 atoms): from 26 s (1 face) to 2.6 min (13 faces) on 16 vCPUs, summing to 4.7 min.", "r²SCAN+rVV10 relaxation in a fixed cell, 12 runs (cell with vacuum): from 1.9 min (24 atoms, 16 k-points, 4 steps) to 63 min (64 atoms, 21 k-points, 5 steps) on 16 vCPUs, summing to 3.0 h.", "r²SCAN+rVV10 single point, 19 runs: from 27 s (24 atoms, 12 k-points, cell with vacuum) to 12 min (48 atoms, 50 k-points, cell with vacuum) on 16 vCPUs, summing to 51 min.", "r²SCAN+rVV10 single point, 4 runs: from 35 s (16 atoms, 105 k-points) to 2.2 min (24 atoms, 9 k-points, cell with vacuum) on 4 vCPUs, summing to 4.4 min.", "r²SCAN+rVV10 single point, 2 runs (64 atoms, 50 k-points, cell with vacuum): 6.9 to 7.7 min each on 32 vCPUs (AMD EPYC).", "r²SCAN+rVV10 single point with band energies, 3 runs (cell with vacuum): from 3.1 min (40 atoms, 16 k-points, bands at 20 k-points) to 11 min (64 atoms, 15 k-points, bands at 18 k-points) on 16 vCPUs (AMD EPYC), summing to 23 min.", "r²SCAN+rVV10 single point with band energies, 2 runs (8 atoms, bands at 1 k-point): 9 s (75 k-points) and 10 s (5×5×5 k-mesh) on 4 vCPUs (AMD EPYC).", "r²SCAN+rVV10 single point with band energies (64 atoms, 50 k-points, bands at 22 k-points, cell with vacuum): 44 min on 32 vCPUs (Intel Xeon).", "HSE06 single point with band energies (8 atoms, 75 k-points, bands at 2 k-points): 48 s on 16 vCPUs (Intel Xeon).", "HSE06 single point, 3 runs (cell with vacuum): from 6.6 min (24 atoms, 12 k-points) to 55 min (48 atoms, 6 k-points) on 16 vCPUs (AMD EPYC), summing to 69 min.", "HSE06 single point, 2 runs (48 atoms, cell with vacuum): 72 min (8 k-points) and 77 min (6 k-points) on 32 vCPUs (Intel Xeon).", "Together these used 199 vCPU-hours.", "These runs were for 5 cuts of its faces together."]}}